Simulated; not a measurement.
{"formula": "Nd5O4(TeO3)2Cl3", "space_group": "C2/m", "property": "band gap", "method": {"name": "HSE06, without phonons or spin–orbit coupling, but for the values that name the coupling", "program": "our DFT code"}, "notes": ["HSE06's band edges were sought on its k-mesh, at points where the ground state's bands lie at or near their edges, and where its own levels pointed to a narrower gap. So a place that symmetry doesn't fix is usually taken from those bands, and is only rough.", "Real 4f levels can lie within the gap, and absorb light below it.", "Coordinates of k are in the reciprocal axes of the conventional cell.", "The remaining notes are on the crystal's structure and ground state.", "Nd is calculated as trivalent, with its 4f electrons held in the core, so their moment and levels are left out. Its PAW file is pslibrary's, regenerated with an added f projector that was set by agreement with VASP.", "The ground state's values with spin–orbit coupling are our DFT code's without it, plus the changes that VASP finds in r²SCAN, since our DFT code can't add it with our PAW files that hold 4f electrons in the core."], "values": {"band_gap_eV": 4.78, "gap_type": "indirect", "valence_top_at": "near k = (0.74, 0, 0.29)", "conduction_bottom_at": "near k = (0.06, 0.52, 0.49)", "least_direct_gap_eV": 4.96, "least_direct_gap_at": "zone-boundary point k = (0.5, 0.5, −0.5)", "band_gap_with_spin_orbit_eV": 4.76, "least_direct_gap_with_spin_orbit_eV": 4.93}, "structure": {"cell": {"a": 12.762, "b": 5.668, "c": 10.196, "beta": 90.32}, "sites": [["Nd", "2a", 0, 0, 0], ["Nd", "4i", 0.2908, 0, 0.1052], ["Nd", "4i", 0.3985, 0, 0.7684], ["Te", "4i", 0.0854, 0, 0.6733], ["Cl", "2d", 0, 0.5, 0.5], ["Cl", "4i", 0.1624, 0, 0.3491], ["O", "4i", 0.2246, 0, 0.7192], ["O", "8j", 0.052, 0.2415, 0.7957], ["O", "8j", 0.1456, 0.2534, 0.058]], "relaxed_in": "r²SCAN", "starting_structure": "a calculated one from the Materials Project"}, "ground_state": {"method": "r²SCAN", "program": "our DFT code", "energy_above_hull_meV_per_atom": 0, "band_gap_eV": 3.84, "band_gap_with_spin_orbit_eV": 3.82, "magnetic_order_without_4f_moments": "none"}, "notes_on_the_results": {"notes": ["The gap with spin–orbit coupling is HSE06's, less the 0.02 eV that the coupling takes from the gap in VASP's r²SCAN on this structure. That is only an estimate. The least direct gap with it is estimated in the same way. The coupling can't be added in our DFT code, since our PAW files with 4f electrons in the core are only scalar-relativistic."], "on_the_method": {"known_error": "In our tests on crystals other than halides to which it gave 4 to 6 eV, HSE06 missed 14 measured band gaps by 0.4 eV on average, nearly always too narrow, and 28 edges of absorption by as much, either way."}}, "run_times": {"this_property": ["Our DFT code, HSE06 single point with band energies (20 atoms, 24 k-points, bands at 8 k-points): 4.0 min on 16 vCPUs (AMD EPYC)."]}}